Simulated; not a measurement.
{"formula": "C12H9N2O5PV", "space_group": "P2_1/m", "property": "band gap and magnetic moments under pressure", "method": {"name": "r²SCAN+rVV10, from cells of slightly less and more volume with the shape and atoms relaxed, at 0 K", "program": "dft", "known_error": "In our tests of r²SCAN on nine mostly stiff crystals without moments, the gap's dE/d ln V was on average 1.0 eV from the measured one and its dE/dP 7 meV per GPa, though a soft crystal's error per GPa can be many times that, and those tests say nothing of a magnet's slopes."}, "notes": ["Its molecules, chains or layers are only weakly bound to one another, so the modulus, and any slope per GPa, is rough.", "The remaining notes are on the crystal's structure and ground state.", "Without a U, the gap in r²SCAN+rVV10 of a compound with moments on an open d shell can be several times too narrow.", "r²SCAN+rVV10 can choose the wrong magnetic order, or give one to a crystal that really has none."], "caution": "Some of these results are doubtful; see the notes after them.", "values": {"gap_slope_with_pressure_meV_per_GPa": 24.0, "gap_slope_with_log_volume_eV": -0.56, "least_direct_gap_slope_with_log_volume_eV": -0.56, "log_moment_slope_with_log_volume": null, "hydrostatic_bulk_modulus_GPa": 23.6}, "structure": {"cell": {"a": 9.649, "b": 6.318, "c": 9.896, "beta": 102.92}, "sites": [["N", "2e", 0.0767, 0.25, 0.3256], ["N", "2e", 0.2952, 0.25, 0.1995], ["H", "2e", 0.2419, 0.25, 0.8], ["H", "2e", 0.4402, 0.25, 0.6899], ["H", "2e", 0.4844, 0.25, 0.9531], ["H", "2e", 0.5087, 0.25, 0.2134], ["H", "2e", 0.6875, 0.25, 0.1153], ["H", "2e", 0.7448, 0.25, 0.3758], ["H", "2e", 0.7749, 0.25, 0.8964], ["H", "2e", 0.9745, 0.25, 0.7804], ["H", "2e", 0.9979, 0.25, 0.5021], ["V", "2e", 0.2939, 0.25, 0.4298], ["C", "2e", -0.0054, 0.25, 0.8928], ["C", "2e", 0.0472, 0.25, 0.1852], ["C", "2e", 0.1378, 0.25, 0.9718], ["C", "2e", 0.1636, 0.25, 0.1179], ["C", "2e", 0.2569, 0.25, 0.9121], ["C", "2e", 0.3913, 0.25, 0.9973], ["C", "2e", 0.4059, 0.25, 0.1414], ["C", "2e", 0.7962, 0.25, 0.175], ["C", "2e", 0.8272, 0.25, 0.3177], ["C", "2e", 0.8837, 0.25, 0.9569], ["C", "2e", 0.9071, 0.25, 0.1044], ["C", "2e", 0.9694, 0.25, 0.3898], ["P", "2e", 0.6193, 0.25, 0.5954], ["O", "2e", 0.2688, 0.25, 0.5862], ["O", "2e", 0.5018, 0.25, 0.4626], ["O", "2e", 0.5444, 0.25, 0.7239], ["O", "4f", 0.2847, 0.557, 0.3927]], "relaxed_in": "r²SCAN+rVV10", "starting_structure": "a measured one from the Crystallography Open Database"}, "ground_state": {"method": "r²SCAN+rVV10", "program": "dft", "energy_above_hull_meV_per_atom": 166, "band_gap_eV": 1.2, "magnetic_order": "antiferromagnetic"}, "notes_on_the_results": {"notes": ["With 2% less and more volume (steps of 0.02 in ln V), and the shape and atoms relaxed, in the same magnetic order, the pressure changes by +0.53 and −0.41 GPa, which is a bulk modulus of 23.6 GPa. Each 1% of volume changes a by 0.55%, b by 0.20% and c by 0.28%, and the angles too.", "The r²SCAN+rVV10 gap changes by +12 meV when squeezed and by −11 meV when stretched, so dE/d ln V is −0.56 eV and dE/dP is 24.0 meV per GPa.", "The gap stays direct, so the least direct gap has nearly the same slope.", "The moments are too weak for a slope, at 0.046 μB per atom. From the squeezed cell to the stretched one, the integral of the spin density's size is 0.046, 0.046 and 0.046 μB per atom.", "Its elastic constants didn't settle whether the structure is mechanically stable, and these results are for it with its symmetry kept.", "A slope of under 1 eV in the volume is within the method's error, so even its sign is unsure."]}, "run_times": {"this_property": ["r²SCAN+rVV10 relaxation in a fixed cell, 9 runs (60 atoms, 72 k-points, spin-polarised): from 83 s (2 steps) to 4.9 min (8 steps) on 16 vCPUs (AMD EPYC), summing to 24 min.", "r²SCAN+rVV10 single point with band energies, 3 runs (60 atoms, 72 k-points, bands at 28 k-points, spin-polarised): 54 to 82 s each on 16 vCPUs (AMD EPYC), summing to 3.5 min.", "Together these used 7.5 vCPU-hours."]}}